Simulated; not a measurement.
{"formula": "Ca6Zn2Al", "space_group": "Immm", "property": "relaxed structure and formation energy", "method": {"name": "r²SCAN", "program": "dft", "known_error": "On alloys and other crystals with few anions or none in our tests, it missed measured formation enthalpies by 0.05 eV per atom and volumes by 1.5% on average. Its competing phases and elements may have used any of our builds. Put on one zero, their energies agreed within 0.13 meV per atom in nine of ten, but about one magnetic run in fifty ended in another state."}, "notes": ["The hull is built from a list of measured and predicted phases of these elements, in the same method. Most of those were relaxed by a learned potential and then loosely by DFT, which in a few left the potential's cell as it was.", "The states at the Fermi level are averaged over about 0.1 eV.", "A label such as Ca1 counts that element's sites, in the structure's order.", "The formation energy is relative to fcc Ca, hcp Zn and fcc Al.", "Our list of phases has no other structure of this formula, so none was compared.", "r²SCAN can give a metal moments that are too large, or that the real one lacks, and can choose the wrong order."], "caution": "Some of these results are doubtful; see the notes after them.", "values": {"formation_energy_eV_per_atom": -0.17, "energy_above_hull_meV_per_atom": 19, "cohesive_energy_eV_per_atom": 2.28, "band_gap_eV": 0.0, "states_at_fermi_level_per_eV_per_atom": 0.61, "unenhanced_sommerfeld_coefficient_mJ_per_K2_per_mol_of_atoms": 1.44, "density_g_per_cm3": 2.38, "volume_Å3_per_atom": 30.93, "magnetic_order": "ferromagnetic", "kind_of_order_is_decided_in_this_method": false, "net_moment_μB_per_formula_unit": 0.09, "dimensions_of_bonding": 3, "is_polar": false, "nearest_neighbours_Å": {"Zn–Zn": 2.57, "Ca–Zn": 3.03, "Zn–Al": 3.21, "Ca–Al": 3.32}, "neighbours": {"Ca1": "2 Zn at 3.03 and 3.54 Å, 2 Al at 3.32 and 3.33 Å and 9 Ca at 3.74 to 3.91 Å", "Ca2": "3 Zn (1 at 3.05 and 2 at 3.23 Å), 1 Al at 3.56 Å and 8 Ca at 3.56 to 3.87 Å", "Ca3": "3 Zn at 3.12 Å, 1 Al at 3.34 Å and 7 Ca at 3.66 to 3.91 Å", "Zn1": "8 Ca (2 at 3.03, 2 at 3.12 and 4 at 3.23 Å) and 1 Al at 3.21 Å", "Zn2": "1 Zn at 2.57 Å and 8 Ca (2 at 3.05, 4 at 3.12 and 2 at 3.54 Å)", "Al1": "8 Ca (4 at 3.32 and 4 at 3.56 Å)", "Al2": "2 Zn at 3.21 Å and 8 Ca (4 at 3.33 and 4 at 3.34 Å)"}, "lowest_mixture_of_other_formulas": [{"formula": "Ca5Zn3", "space_group": "I4/mcm", "share_of_atoms": 0.593, "formation_energy_eV_per_atom": -0.191, "structure_is_from": "the Materials Project"}, {"formula": "Ca8Al3", "space_group": "P-1", "share_of_atoms": 0.407, "formation_energy_eV_per_atom": -0.185, "structure_is_from": "the Materials Project"}], "energy_above_that_mixture_meV_per_atom": 19}, "structure": {"cell": {"a": 9.946, "b": 10.254, "c": 10.916}, "sites": [["Ca", "8l", 0, 0.3152, 0.2503], ["Ca", "8m", 0.1905, 0, 0.1629], ["Ca", "8n", 0.2813, 0.3214, 0], ["Zn", "4g", 0, 0.1866, 0], ["Zn", "4i", 0, 0, 0.3822], ["Al", "2b", 0, 0.5, 0.5], ["Al", "2d", 0.5, 0, 0.5]], "relaxed_in": "r²SCAN", "before_relaxation": {"source": "a calculated one from the Alexandria database", "space_group": "Immm", "cell": {"a": 9.939, "b": 10.344, "c": 10.844}, "sites": [["Ca", "8l", 0, 0.3116, 0.2484], ["Ca", "8m", 0.2008, 0, 0.1665], ["Ca", "8n", 0.2765, 0.32, 0], ["Zn", "4g", 0, 0.1668, 0], ["Zn", "4i", 0, 0, 0.3796], ["Al", "2b", 0, 0.5, 0.5], ["Al", "2d", 0.5, 0, 0.5]]}}, "notes_on_the_results": {"notes": ["DFT reaches this structure both by itself and after a learned potential has taken the relaxation's first steps. No distortion of lower symmetry was looked for, except any that an order of spins or orbitals brings, so the crystal may be unstable against one.", "The magnetic order is undecided, since no order with opposed spins was tried."]}, "run_times": {"relaxation_and_ground_state": ["The learned potential PET-MAD, first guess at the structure, which DFT may not use (18 atoms): 13 s on 4 vCPUs (Intel Xeon).", "r²SCAN single point, 3 runs (18 atoms): from 16 s (72 k-points, light settings) to 79 s (3×3×3 k-mesh, spin-polarised) on 4 vCPUs, summing to 2.8 min.", "r²SCAN single point, 4 runs (18 atoms): from 15 s (192 k-points) to 77 s (192 k-points, spin-polarised) on 16 vCPUs (AMD EPYC), summing to 2.4 min.", "r²SCAN relaxation, 4 runs (18 atoms): from 17 s (72 k-points, 5 steps) to 78 s (72 k-points, spin-polarised, 7 steps) on 16 vCPUs (AMD EPYC), summing to 3.1 min.", "r²SCAN single point with band energies (18 atoms, 192 k-points, bands at 90 k-points, spin-polarised): 97 s on 16 vCPUs (AMD EPYC).", "Together these used 2.1 vCPU-hours."]}}